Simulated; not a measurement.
{"formula": "Eu2Sn3O8", "space_group": "C2/m", "property": "Mössbauer parameters", "of": {"nucleus": "119Sn"}, "method": {"name": "r²SCAN", "program": "dft", "known_error": "In our tests its isomer shifts missed 27 measured ones by 0.12 mm/s on average, and its splittings were typically a quarter off, and too large for tin(II)."}, "notes": ["The parameters are for atoms at rest. Velocities are for the γ ray of 23.87 keV. The splitting has the sign of eQVzz, for the excited level's tabulated quadrupole moment Q of −132 mb (Stone, IAEA, INDC(NDS)-0833, 2021). A site's number counts its element's sites in the structure's order.", "The hyperfine field rests on the calculated magnetic order, leaves out its orbital and dipolar parts, and isn't given as a value. At Sb in Pd₂MnSb it was 15% too large (Phys. Rev. C 13, OSTI 7362589).", "The isomer shift is against CaSnO₃ or SnO₂, from the density at the nucleus by a straight line that is fitted to the measured shifts of 27 sites. How well it ranks similar crystals hasn't been tested.", "Spin–orbit coupling is left out, which can move the gradients at and beside Eu and Sn. In our tests it moved some heavy elements' by next to nothing, and Bi's in Bi₂Se₃ by over half.", "The gradients are those of the magnetic state, whose order, uneven filling of the orbitals or slight distortion can give a site a gradient or an asymmetry that the structure's symmetry forbids.", "Where the asymmetry is near 1, the signs and Vzz's axis say little.", "The remaining notes are on the crystal's structure and ground state.", "r²SCAN can make the volume of a compound of divalent Eu 5% too small.", "r²SCAN can choose the wrong magnetic order in a metal."], "caution": "The crystal's structure or ground state is in some doubt; see the notes after the results.", "structure": {"cell": {"a": 11.752, "b": 6.478, "c": 5.416, "beta": 110.73}, "sites": [["Eu", "4i", 0.2818, 0, 0.8411], ["Sn", "2a", 0, 0, 0], ["Sn", "4h", 0, 0.261, 0.5], ["O", "4i", 0.0974, 0, 0.4102], ["O", "4i", 0.3934, 0, 0.5456], ["O", "8j", 0.1053, 0.2176, 0.8958]], "relaxed_in": "r²SCAN", "starting_structure": "a guess, made by putting other elements into another crystal's structure, and relaxing or resizing it with learned potentials"}, "values": {"sites": {"Sn1": {"isomer_shift_mm_per_s": 0.35, "quadrupole_splitting_mm_per_s": 0.7, "Vzz_1e21_V_per_m2": 7.28, "asymmetry": 0.99, "contact_hyperfine_field_T": null}, "Sn2": {"isomer_shift_mm_per_s": 0.49, "quadrupole_splitting_mm_per_s": -0.59, "Vzz_1e21_V_per_m2": 7.06, "asymmetry": 0.03, "Vzz_axis": "at 49° to its shortest bond (to O)", "contact_hyperfine_field_T": null}}, "mean_isomer_shift_mm_per_s": 0.44}, "ground_state": {"method": "r²SCAN", "program": "dft", "energy_above_hull_meV_per_atom": 68, "magnetic_order": "antiferromagnetic", "kind_of_order_is_decided_in_this_method": false}, "notes_on_the_results": {"notes": ["At Sn1 the asymmetry is so near 1 that the quadrupole splitting and Vzz have no sign.", "At Sn1 the calculation gives a contact hyperfine field of zero.", "At Sn2 the calculation gives a contact hyperfine field of size 15.2 T.", "By Löwdin's projections, Sn1's valence shell holds 0.86 s and 1.46 p electrons, of which the p orbital along the axis of Vzz holds 0.51 electrons, and the two across it 0.48 each on average; Sn2's valence shell holds 0.88 s and 1.47 p electrons, of which the p orbital along the axis of Vzz holds 0.47 electrons, and the two across it 0.50 each on average. These counts move charge from anions to cations, so they compare only between sites with like neighbours, and to about 0.03 electron. In our tests an imbalance of under 0.2 electron followed the gradient poorly. In a few test crystals an s electron was worth about +3.6 mm/s of shift, and a p electron −0.4.", "The remaining notes are on the crystal's structure and ground state.", "The magnetic order is undecided, since the lowest states are too close to rank with confidence.", "r²SCAN puts europium's filled 4f states too high, which often closes a gap. In that functional the crystal's electrons nearly fill whole bands, so the real one may well be a semiconductor.", "Spin–orbit coupling takes the ground state's density of states at the Fermi level from 0.46 to 0.79 per eV per atom. So large a change may come from a sharp peak, and is then unreliable."]}, "run_times": {"this_property": ["r²SCAN single point with electric field gradients, 2 runs (26 atoms, spin-polarised): 53 s (160 k-points) and 73 s (256 k-points) on 16 vCPUs (Intel Xeon).", "r²SCAN single point (26 atoms, 256 k-points, spin-polarised): 2.0 min on 16 vCPUs (Intel Xeon).", "Together these used 66 vCPU-minutes."]}}